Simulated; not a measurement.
{"material": "amorphous SiO₂/largely crystalline HfO₂ with an oxide layer of 50% B and 50% V", "family": "dipole layers between amorphous silica and largely crystalline hafnia", "design": {"dopant": "B", "codopant": "V", "share": 50}, "added_cations_1e14_per_cm2": {"B": 3.63, "V": 3.63}, "method": "Learned potentials made this structure. NEP89 quenched the two films, and PET-MAD relaxed them, and then, with every mass set to 25 u, melted the middle of the stack at 5000 K, held it at 3200 K for 4.5 ps, cooled it to 1400 K in 9 ps and then to 100 K, and relaxed it. r²SCAN at 500 eV (PAW, Γ point, dipole correction) then relaxed it for up to 12 steps, towards 0.12 eV/Å. Atoms tagged 0 stayed where the potentials put them, and those tagged 2 moved as one body. The undoped stacks' and crystalline oxides' values were calculated beforehand in the DFT code, with the same PAW files. A threshold shift is the vacuum step of a blank, which is the same stack with a layer of HfO₂, less this stack's.", "check_against_measurements": "This method missed its check: for six elements, differences between mean shifts were 0.32 V off, where 0.25 was allowed and predicting no change gives 0.44. That supports a large change's direction, and not its size. The other quantities are unchecked. No measured shift was compared for B. No measured shift was compared for V.", "limits": "There is no silicon channel, gate metal or fixed charge, and the layer was put at the interface by hand. The potentials have no explicit long-range electrostatics. PET-MAD's energies favour large dipoles more than r²SCAN's do, so it probably exaggerates differences between layers. The slab's free faces can set its gap. The melt's height is fixed by an assumed volume for each oxide, which the added thickness mostly repeats.", "note": "This is one small glass. Its step scatters from glass to glass by 0.6 to 1.2 V, depending on the layer, so only the mean of many is a prediction. A state's shares are as the DFT code divides it among the atoms, and another division would give other shares.", "zero_of_the_shifts": "The blank only adds HfO₂ to HfO₂, which should shift nothing, yet its vacuum step lies 0.26 ± 0.05 V from that of the stack with no layer, for an unknown cause. So the zero of these shifts is unsure by about that much, and those from the blank were mostly more negative than the measured ones. This layer's mean shift is negative from the blank and positive from the stack with no layer, so the calculation doesn't show which way it moves a threshold.", "threshold_shift_of_all_cells_V": {"mean": -0.164, "standard_error": 0.074, "cells": 119, "mean_from_the_stack_with_no_layer": 0.111}, "r2SCAN": {"vacuum_step_hafnia_less_silica_eV": -1.611, "slab_gap_eV": 2.772, "highest_filled_state_shares": {"O": 0.95, "Si": 0.0, "Hf": 0.05, "V": 0.0, "B": 0.0}, "lowest_empty_state_shares": {"O": 0.27, "Si": 0.0, "Hf": 0.04, "V": 0.69, "B": 0.01}, "threshold_shift_V": -0.312, "largest_force_left_eV_per_angstrom": 0.102, "dopants": {"B": {"effective_coordination_number": 2.96, "oxygen_bond_angstrom": 1.373, "share_of_its_oxygens_on_Si": 0.0, "share_of_its_oxygens_on_Hf": 0.6}, "V": {"effective_coordination_number": 3.82, "oxygen_bond_angstrom": 1.706, "share_of_its_oxygens_on_Si": 0.0, "share_of_its_oxygens_on_Hf": 0.73}}, "Si_O_Si_bridges": 47, "oxygens_on_one_Si": 2, "O_O_bonds": 0}, "structure_from_the_learned_potentials": {"cell_angstrom": [10.5, 10.5, 29.0], "elements": "O O O O O Si O Si O O O O Si O Si O Si O Si O O O O Si O Si Si Si O Si O O O Si O Si Si O Si Si O O Si O O Si O Si O O O O O O O Si Si O O O O Si O O O O O O Si O O Si O O O O Hf O Hf Hf Hf Hf O O O O O O O Hf O O O O O O Hf O Hf Hf O O O O O O Hf O O O O Hf O Hf O O O Hf O Hf O O O O Hf O O O O O Hf Hf Hf O O Hf Hf O O Hf O Hf Hf Hf O V O O V B B O O V B V O O O O O O O O O O B O", "tags": "111010001010100110011111111010010001111111010010001100111010000001000010112111222221212221211121221211112122112121212222221122122212111112112112111111111111111111111111", "positions_angstrom": [[3.861, 2.059, 9.859], [2.635, 7.686, 9.71], [5.844, 5.869, 11.416], [7.817, 4.798, 7.832], [0.109, 4.177, 11.948], [1.522, 1.25, 6.082], [5.402, 3.393, 7.575], [4.64, 0.647, 6.213], [6.069, 10.129, 12.805], [2.52, 8.545, 5.262], [4.19, 4.77, 9.594], [1.077, 5.396, 6.562], [4.322, 0.636, 9.225], [9.558, 6.74, 7.794], [8.636, 4.002, 6.676], [9.453, 1.007, 9.196], [3.082, 7.683, 11.278], [3.071, 0.876, 5.968], [10.462, 2.067, 8.435], [4.348, 8.62, 11.612], [1.908, 8.41, 12.094], [7.648, 6.729, 9.717], [3.943, 0.872, 12.18], [9.803, 5.428, 11.337], [10.261, 1.493, 11.64], [0.344, 8.444, 11.73], [4.904, 10.134, 11.726], [1.106, 8.886, 5.979], [8.336, 5.553, 12.004], [4.436, 5.568, 5.58], [0.708, 10.421, 5.519], [0.689, 2.882, 9.64], [4.964, 9.688, 5.579], [10.241, 6.297, 6.374], [1.336, 2.779, 5.476], [7.551, 9.508, 12.64], [4.469, 5.084, 11.156], [8.238, 10.418, 11.471], [3.624, 2.3, 11.467], [9.594, 0.335, 10.691], [3.331, 6.129, 11.677], [9.616, 5.055, 9.769], [2.011, 4.146, 6.108], [0.007, 9.483, 10.513], [1.316, 8.785, 7.606], [4.153, 4.334, 8.06], [2.11, 2.626, 11.846], [5.995, 3.208, 6.051], [0.04, 7.7, 5.596], [4.352, 5.691, 7.201], [10.467, 6.9, 11.435], [9.787, 6.643, 18.215], [7.597, 3.036, 5.945], [9.241, 5.176, 5.707], [2.985, 10.215, 9.171], [0.64, 2.805, 11.254], [7.277, 6.576, 11.315], [9.753, 3.099, 7.417], [7.409, 7.99, 12.085], [5.626, 4.54, 5.186], [3.855, 8.33, 7.5], [4.02, 8.399, 5.871], [4.667, 7.1, 5.134], [5.421, 1.825, 5.447], [1.115, 1.322, 7.627], [5.416, 10.497, 10.227], [2.792, 3.655, 7.462], [5.012, 0.698, 7.797], [2.661, 8.774, 8.523], [3.067, 4.83, 5.066], [4.466, 3.632, 11.897], [8.626, 5.834, 8.762], [3.725, 0.803, 15.454], [0.706, 5.634, 15.311], [2.224, 2.025, 23.932], [9.753, 3.355, 16.548], [2.07, 6.693, 18.686], [3.638, 7.851, 19.086], [7.473, 8.422, 23.505], [2.222, 5.836, 22.41], [0.473, 8.423, 23.508], [0.473, 3.172, 23.507], [7.474, 6.949, 22.117], [5.809, 5.638, 20.299], [0.472, 9.674, 21.923], [5.9, 8.503, 19.601], [0.474, 1.701, 22.118], [5.724, 7.277, 23.931], [0.474, 4.424, 21.925], [5.365, 6.808, 18.693], [9.221, 9.716, 23.879], [9.511, 8.012, 15.876], [9.188, 0.639, 15.942], [3.418, 9.007, 14.862], [9.222, 2.025, 23.931], [2.347, 2.877, 19.821], [3.974, 8.422, 23.509], [7.472, 1.7, 22.117], [2.669, 1.324, 17.018], [5.722, 5.836, 22.409], [2.011, 7.011, 16.735], [4.318, 2.563, 17.632], [5.814, 3.11, 19.965], [9.238, 0.321, 20.245], [2.223, 7.276, 23.934], [8.642, 8.007, 19.694], [5.722, 0.587, 22.407], [9.223, 7.275, 23.933], [5.744, 0.366, 20.289], [2.011, 5.473, 20.331], [3.971, 4.422, 21.926], [0.573, 10.032, 19.72], [7.472, 9.673, 21.922], [0.687, 3.863, 19.925], [3.971, 9.672, 21.924], [7.249, 3.082, 17.783], [2.22, 9.717, 23.882], [2.222, 0.587, 22.408], [0.473, 6.95, 22.118], [9.223, 0.587, 22.406], [5.723, 2.026, 23.932], [5.722, 4.468, 23.884], [9.158, 5.668, 20.261], [7.117, 5.624, 18.108], [7.473, 3.172, 23.508], [3.973, 1.7, 22.119], [8.005, 9.671, 14.223], [3.972, 6.949, 22.121], [7.471, 4.423, 21.924], [2.22, 4.467, 23.884], [7.401, 4.197, 19.672], [9.223, 5.836, 22.409], [7.427, 9.809, 19.732], [0.716, 1.238, 18.175], [7.606, 0.538, 18.073], [4.106, 9.73, 19.776], [4.043, 3.938, 19.855], [9.222, 4.465, 23.881], [2.32, 0.203, 20.358], [10.062, 9.606, 14.869], [5.723, 9.718, 23.881], [7.208, 10.29, 16.099], [9.282, 1.708, 17.784], [3.973, 3.172, 23.509], [5.445, 6.886, 16.615], [0.684, 4.227, 16.427], [1.008, 4.735, 18.074], [1.106, 8.187, 19.521], [9.142, 8.164, 17.526], [9.189, 6.785, 19.474], [1.344, 6.83, 15.592], [7.488, 8.64, 17.416], [5.436, 9.655, 15.732], [6.61, 5.697, 16.335], [2.111, 9.039, 15.095], [5.856, 2.805, 16.813], [3.508, 10.429, 18.051], [1.413, 10.116, 15.609], [7.693, 6.137, 15.268], [6.372, 1.616, 15.767], [1.303, 7.935, 14.725], [5.713, 4.216, 15.828], [9.975, 9.547, 17.937], [3.88, 5.37, 18.485], [10.106, 9.134, 12.975], [1.86, 3.098, 16.091], [4.217, 10.04, 15.342], [9.298, 3.126, 19.412]]}, "structure_after_r2SCAN": {"cell_angstrom": [10.5, 10.5, 29.0], "elements": "O O O O O Si O Si O O O O Si O Si O Si O Si O O O O Si O Si Si Si O Si O O O Si O Si Si O Si Si O O Si O O Si O Si O O O O O O O Si Si O O O O Si O O O O O O Si O O Si O O O O Hf O Hf Hf Hf Hf O O O O O O O Hf O O O O O O Hf O Hf Hf O O O O O O Hf O O O O Hf O Hf O O O Hf O Hf O O O O Hf O O O O O Hf Hf Hf O O Hf Hf O O Hf O Hf Hf Hf O V O O V B B O O V B V O O O O O O O O O O B O", "tags": "111010001010100110011111111010010001111111010010001100111010000001000010112111222221212221211121221211112122112121212222221122122212111112112112111111111111111111111111", "positions_angstrom": [[3.889, 2.045, 9.871], [2.655, 7.716, 9.742], [5.866, 5.819, 11.36], [7.817, 4.798, 7.832], [0.067, 4.095, 11.944], [1.522, 1.25, 6.082], [5.402, 3.393, 7.575], [4.64, 0.647, 6.213], [6.122, 10.14, 12.822], [2.52, 8.545, 5.262], [4.152, 4.756, 9.596], [1.077, 5.396, 6.562], [4.333, 0.621, 9.23], [9.558, 6.74, 7.794], [8.636, 4.002, 6.676], [9.485, 0.974, 9.225], [3.105, 7.686, 11.311], [3.071, 0.876, 5.968], [10.462, 2.067, 8.435], [4.343, 8.645, 11.684], [1.91, 8.348, 12.154], [7.663, 6.74, 9.703], [3.995, 0.893, 12.212], [9.806, 5.356, 11.312], [10.36, 1.405, 11.645], [0.361, 8.322, 11.731], [4.939, 10.145, 11.759], [1.106, 8.886, 5.979], [8.357, 5.559, 11.997], [4.436, 5.568, 5.58], [0.708, 10.421, 5.519], [0.696, 2.868, 9.643], [4.964, 9.688, 5.579], [10.241, 6.297, 6.374], [1.336, 2.779, 5.476], [7.562, 9.428, 12.668], [4.471, 5.07, 11.148], [8.322, 10.362, 11.562], [3.656, 2.299, 11.473], [9.642, 0.276, 10.712], [3.365, 6.132, 11.688], [9.575, 4.992, 9.752], [2.011, 4.146, 6.108], [0.023, 9.4, 10.552], [1.316, 8.785, 7.606], [4.153, 4.334, 8.06], [2.143, 2.633, 11.842], [5.995, 3.208, 6.051], [0.04, 7.7, 5.596], [4.352, 5.691, 7.201], [10.548, 6.789, 11.35], [9.621, 5.846, 18.266], [7.597, 3.036, 5.945], [9.241, 5.176, 5.707], [2.985, 10.22, 9.164], [0.667, 2.755, 11.254], [7.282, 6.547, 11.286], [9.753, 3.099, 7.417], [7.345, 7.963, 12.029], [5.626, 4.54, 5.186], [3.855, 8.33, 7.5], [4.02, 8.399, 5.871], [4.667, 7.1, 5.134], [5.421, 1.825, 5.447], [1.115, 1.322, 7.627], [5.419, 10.467, 10.238], [2.792, 3.655, 7.462], [5.012, 0.698, 7.797], [2.661, 8.774, 8.523], [3.067, 4.83, 5.066], [4.493, 3.629, 11.901], [8.626, 5.834, 8.762], [3.703, -0.059, 15.595], [0.65, 4.823, 15.48], [2.21, 1.201, 24.083], [9.704, 2.552, 16.795], [2.078, 5.892, 18.805], [3.622, 7.061, 19.212], [7.459, 7.598, 23.656], [2.208, 5.012, 22.56], [0.459, 7.6, 23.658], [0.459, 2.348, 23.658], [7.46, 6.125, 22.268], [5.761, 4.827, 20.459], [0.458, 8.85, 22.074], [5.88, 7.685, 19.769], [0.46, 0.877, 22.268], [5.71, 6.454, 24.082], [0.46, 3.6, 22.075], [5.353, 6.002, 18.847], [9.207, 8.892, 24.029], [9.328, 7.415, 15.845], [9.181, -0.066, 16.148], [3.369, 8.148, 14.993], [9.208, 1.201, 24.082], [2.272, 2.085, 19.989], [3.96, 7.598, 23.659], [7.458, 0.876, 22.268], [2.628, 0.465, 17.143], [5.708, 5.012, 22.56], [1.816, 6.325, 16.892], [4.225, 1.782, 17.794], [5.738, 2.311, 20.144], [9.229, -0.487, 20.367], [2.209, 6.452, 24.084], [8.626, 7.209, 19.867], [5.708, -0.237, 22.557], [9.209, 6.452, 24.083], [5.739, -0.453, 20.439], [2.034, 4.664, 20.472], [3.957, 3.598, 22.077], [0.547, 9.154, 19.872], [7.458, 8.849, 22.072], [0.636, 3.105, 20.074], [3.957, 8.848, 22.075], [7.137, 2.269, 17.966], [2.206, 8.893, 24.032], [2.208, -0.237, 22.558], [0.459, 6.126, 22.269], [9.209, -0.236, 22.557], [5.709, 1.202, 24.083], [5.708, 3.644, 24.034], [9.184, 4.877, 20.382], [7.079, 4.795, 18.312], [7.459, 2.348, 23.658], [3.959, 0.876, 22.269], [7.978, 9.34, 14.261], [3.958, 6.125, 22.272], [7.457, 3.599, 22.075], [2.206, 3.643, 24.035], [7.339, 3.369, 19.857], [9.209, 5.013, 22.559], [7.418, 8.972, 19.868], [0.714, 0.346, 18.338], [7.572, -0.265, 18.221], [4.102, 8.924, 19.93], [3.969, 3.151, 19.997], [9.208, 3.642, 24.031], [2.293, -0.662, 20.503], [10.021, 9.034, 14.958], [5.709, 8.894, 24.031], [7.172, 9.542, 16.21], [9.278, 0.854, 18.028], [3.959, 2.348, 23.659], [5.497, 6.09, 16.775], [0.628, 3.414, 16.593], [0.974, 3.972, 18.22], [1.038, 7.294, 19.683], [9.073, 7.368, 17.539], [9.139, 5.994, 19.581], [1.232, 6.06, 15.712], [7.434, 7.876, 17.578], [5.467, 8.821, 15.693], [6.618, 4.848, 16.535], [2.055, 8.201, 15.204], [5.766, 2.016, 16.984], [3.529, 9.633, 18.198], [1.388, 9.294, 15.748], [7.774, 5.272, 15.54], [6.274, 0.811, 15.95], [1.232, 7.12, 14.794], [5.664, 3.421, 15.984], [9.944, 8.686, 18.069], [3.864, 4.576, 18.596], [10.081, 8.842, 13.024], [1.8, 2.277, 16.264], [4.199, 9.182, 15.422], [9.255, 2.316, 19.6]]}, "run_times": ["melt and quench of 2 cells with the learned potential PET-MAD, 64 runs (168 atoms): 3,073 to 8,856 s each on 4 vCPUs (AMD EPYC, Intel Xeon).", "r²SCAN relaxation, 128 runs (168 atoms): 133 to 904 s each on 16 vCPUs (AMD EPYC, Intel Xeon).", "HSE06 single point, 4 runs (168 atoms): 426 to 1,150 s each on 16 vCPUs (AMD EPYC, Intel Xeon)."]}